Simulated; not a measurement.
{"formula": "Na2Ti3O7", "space_group": "P2_1/m", "property": "relaxed structure and ground state", "method": {"name": "r²SCAN", "program": "dft", "in_general": "The crystal is relaxed with density functional theory in a plane-wave PAW code, using r²SCAN, a meta-GGA functional, with spin. DFT starts from a learned potential's guess (PET-MAD or PET-OMat) where that lies near the starting structure, and from the starting structure too where the guess goes far. A few collinear magnetic orders are tried wherever a moment survives, and the relaxation keeps the starting symmetry unless such an order lowers it. All this is at 0 K, for perfectly ordered crystals, without zero-point energy, spin–orbit coupling, a Hubbard U or long-range dispersion forces."}, "values": {"volume_Å3_per_atom": 12.06, "density_g_per_cm3": 3.46, "formation_energy_eV_per_atom": -3.019, "cohesive_energy_eV_per_atom": 6.03, "band_gap_eV": 3.57, "least_direct_gap_eV": 3.58, "magnetic_order": "none"}, "structure": {"cell": {"a": 8.551, "b": 3.784, "c": 9.137, "beta": 101.72}, "sites": [["Na", "2e", -0.0015, 0.25, 0.1585], ["Na", "2e", 0.1811, 0.25, 0.5854], ["Ti", "2e", 0.5313, 0.25, 0.2802], ["Ti", "2e", 0.6473, 0.25, 0.985], ["Ti", "2e", 0.7496, 0.25, 0.6763], ["O", "2e", 0.3034, 0.25, 0.3171], ["O", "2e", 0.415, 0.25, 0.0436], ["O", "2e", 0.5153, 0.25, 0.7535], ["O", "2e", 0.6497, 0.25, 0.4626], ["O", "2e", 0.7189, 0.25, 0.1876], ["O", "2e", 0.8255, 0.25, 0.9087], ["O", "2e", 0.9445, 0.25, 0.6532]], "relaxed_in": "r²SCAN", "starting_structure": "a measured one from the Crystallography Open Database", "before_relaxation": {"space_group": "P2_1/m", "cell": {"a": 8.571, "b": 3.804, "c": 9.135, "beta": 101.57}, "sites": [["Na", "2e", 0.008, 0.25, 0.154], ["Na", "2e", 0.182, 0.25, 0.595], ["Ti", "2e", 0.5278, 0.25, 0.2806], ["Ti", "2e", 0.642, 0.25, 0.9811], ["Ti", "2e", 0.7467, 0.25, 0.673], ["O", "2e", 0.291, 0.25, 0.313], ["O", "2e", 0.405, 0.25, 0.031], ["O", "2e", 0.497, 0.25, 0.745], ["O", "2e", 0.64, 0.25, 0.473], ["O", "2e", 0.721, 0.25, 0.195], ["O", "2e", 0.814, 0.25, 0.885], ["O", "2e", 0.938, 0.25, 0.645]]}}, "measured": ["Measured at an unlisted temperature: a = 8.571 Å, b = 3.804 Å, c = 9.135 Å and β = 101.57° (Andersson and Wadsley, Acta Crystallographica 14, 1245, 1961; COD 2310331). The relaxed volume is 0.8% smaller. In the measured cell, the relaxed fractional coordinates put every atom within 0.22 Å of its measured place. One Ti atom's 5 nearest O in the measured crystal lie at a mean of 1.87 Å, and in the relaxed one the same atoms lie at a mean of 1.94 Å. Either the calculation or the measurement may be at fault, since published coordinates are often much less sure than the cell."], "notes_on_the_results": {"notes": ["Relaxed Na₂Ti₃O₇: space group P2_1/m, 24 atoms in the primitive cell, 12.06 Å³ per atom, 3.46 g/cm³", "Neighbours: Na1 has 7 O at 2.45 to 2.71 Å. Na2 has 9 O (3 at 2.23 to 2.47 and 6 at 2.81 to 2.96 Å). Ti1 and Ti2 have 6 O at 1.77 to 2.19 Å [TiO₆ octahedron, uneven bonds, angles 78 to 105°]. Ti3 has 6 O (1 at 1.72 and 5 at 1.95 to 2.25 Å) [TiO₆ octahedron, uneven bonds, angles 76 to 104°]. O1 has 3 Ti (2 at 1.95 and 1 at 2.04 Å) and 2 Na at 2.71 and 2.85 Å. O2 has 4 Ti (2 at 1.97, 1 at 2.16 and 1 at 2.19 Å). O3 has 4 Ti (2 at 1.95, 1 at 2.19 and 1 at 2.25 Å, the nearest two 153° apart). O4 has 2 Ti at 1.77 and 1.97 Å (171° apart) and 2 Na at 2.47 Å. O5 has 2 Ti at 1.83 and 1.96 Å (108° apart) and 3 Na (1 at 2.46 and 2 at 2.81 Å). O6 has 2 Ti at 1.80 and 2.09 Å (106° apart) and 3 Na (1 at 2.45 and 2 at 2.57 Å). O7 has 1 Ti at 1.72 Å and 5 Na (1 at 2.23, 2 at 2.54 and 2 at 2.92 Å). The shortest Na–Ti distance is 3.03 Å, Ti–Ti 3.06 Å and Na–Na 3.46 Å.", "DFT ends in this structure both from the starting structure and from a learned potential's guess.", "Formation energy: −3.019 eV per atom, from bcc Na (space group Im-3m), ω-Ti (space group P6/mmm, lower in r²SCAN than its usual form) and O₂ molecules.", "Cohesive energy: 6.03 eV per atom, from free atoms. The elements' own are Na 1.08, Ti 4.68, O 2.84. The calculated values leave out spin–orbit coupling, which lowers the cohesive energy of this crystal by 0.01 eV per atom, to 6.02. That estimate has only the changes in the elements' own cohesive energies.", "Magnetism: no moments survive from a start with parallel spins.", "Band gap (r²SCAN): 3.57 eV, indirect, from Γ to the zone-boundary point k = (0, 0, 0.5). The least direct gap is 3.58 eV, at Γ. Here k is in the reciprocal axes of the conventional cell."]}, "run_times": {"this_calculation": ["The learned potential PET-MAD, first guess at the structure, which DFT may not use (24 atoms): 17 s on 4 vCPUs (Intel Xeon).", "r²SCAN single point, 3 runs (24 atoms): from 27 s (150 k-points) to 60 s (36 k-points, spin-polarised) on 4 vCPUs, summing to 2.2 min.", "r²SCAN relaxation, 2 runs (24 atoms): 36 s (36 k-points, 7 steps) and 47 s (30 k-points, 9 steps) on 16 vCPUs.", "r²SCAN single point with band energies (24 atoms, 36 k-points, bands at 93 k-points): 10 s on 16 vCPUs (AMD EPYC).", "r²SCAN single point with band energies (24 atoms, 36 k-points, bands at 37 k-points): 18 s on 4 vCPUs (AMD EPYC).", "Together these used 36 vCPU-minutes."]}}